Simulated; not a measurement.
{"formula": "CaPd2Sn2", "space_group": "C2/m", "property": "electric field gradients and quadrupole couplings", "method": {"name": "r²SCAN", "program": "our DFT code", "known_error": "In our tests on 74 crystals, 83 quadrupole couplings of various elements lay typically 10% from the measured ones, and within 25% four times in five, though small ones can be far off."}, "notes": ["The gradients are for atoms at rest. Vzz is the tensor's principal value of largest size. A coupling is the size of eQVzz/h, for the isotope's tabulated quadrupole moment Q (Stone, IAEA, INDC(NDS)-0833, 2021).", "Spin–orbit coupling is left out, which can move the gradients at and beside Sn. In our tests it moved some heavy elements' by next to nothing, and Bi's in Bi₂Se₃ by over half.", "The gradient at Pd is what is left of large parts that cancel. In our repeats of gradients over 0.3 × 10²¹ V/m² that passed our other checks, our DFT code's and VASP's sizes differed by over a quarter at 3 of 36 sites of Pd and 12 of 55 of Pt."], "caution": "Some of these results are doubtful; see the notes after them.", "structure": {"cell": {"a": 6.28, "b": 7.186, "c": 5.66, "beta": 116.5}, "sites": [["Ca", "2a", 0, 0, 0], ["Pd", "4h", 0, 0.202, 0.5], ["Sn", "4i", 0.392, 0, 0.7118]], "relaxed_in": "r²SCAN", "starting_structure": "a calculated one from the Alexandria database"}, "values": {"sites": {"Ca": {"Vzz_1e21_V_per_m2": -3.06, "asymmetry": 0.27, "Vzz_axis": "at 27° to its shortest bond (to Pd)", "isotope": "43Ca", "quadrupole_coupling_size_MHz": 3.02, "highest_NQR_line_MHz": 0.642}, "Pd": {"Vzz_1e21_V_per_m2": 5.74, "asymmetry": 0.73, "isotope": "105Pd", "quadrupole_coupling_size_MHz": 91.6, "highest_NQR_line_MHz": 25.3}, "Sn": {"Vzz_1e21_V_per_m2": 14.9, "asymmetry": 0.0}}}, "ground_state": {"method": "r²SCAN", "program": "our DFT code", "energy_above_hull_meV_per_atom": 17, "magnetic_order": "none"}, "notes_on_the_results": {"notes": ["At Pd and Sn, a coarser mesh of k-points may change the gradient by up to a quarter, or by 0.04 × 10²¹ V/m² where it is small.", "The remaining notes are on the crystal's structure and ground state.", "Another structure of this formula, one from Alexandria in space group P4/nmm, lies 5 meV per atom below the crystal."]}, "run_times": {"this_property": ["Our DFT code, r²SCAN single point with electric field gradients, 2 runs (5 atoms): 9 s (1,690 k-points) and 31 s (3,757 k-points) on 16 vCPUs."]}}